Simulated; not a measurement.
{"formula": "KIO4", "space_group": "I4_1/a", "property": "relaxed structure and ground state", "method": {"name": "r²SCAN0", "program": "dft", "in_general": "The crystal is relaxed with density functional theory in a plane-wave PAW code, using r²SCAN0, a hybrid of r²SCAN with a quarter of exact exchange, with spin. DFT starts from a learned potential's guess (PET-MAD or PET-OMat) where that lies near the starting structure, and from the starting structure too where the guess goes far. A few collinear magnetic orders are tried wherever a moment survives, and the relaxation keeps the starting symmetry unless such an order lowers it. All this is at 0 K, for perfectly ordered crystals, without zero-point energy, spin–orbit coupling, a Hubbard U or long-range dispersion forces. Here r²SCAN relaxes each crystal first and searches its magnetic orders. r²SCAN0 then relaxes it again on a coarser k-mesh, and its energy is corrected to the usual mesh by the change that r²SCAN shows between the two. In HSE06, where we tested it, that leaves an error of about 2 meV per atom in an insulator, and up to 20 in a metal. Where both functionals give a crystal no moments and a gap of over 0.15 eV, and r²SCAN shows that the coarser mesh displaces its structure, that is corrected in the same way."}, "values": {"volume_Å3_per_atom": 16.85, "density_g_per_cm3": 3.78, "formation_energy_eV_per_atom": -0.673, "band_gap_eV": 5.83, "least_direct_gap_eV": 5.84, "magnetic_order": "none"}, "structure": {"origin_choice": 2, "cell": {"a": 5.723, "c": 12.348}, "sites": [["K", "4a", 0, 0.25, 0.125], ["I", "4b", 0, 0.25, 0.625], ["O", "16f", 0.1336, 0.0341, 0.7045]], "relaxed_in": "r²SCAN0", "starting_structure": "a calculated one from the Materials Project", "before_relaxation": {"space_group": "I4_1/a", "origin_choice": 2, "cell": {"a": 5.732, "c": 12.448}, "sites": [["K", "4a", 0, 0.25, 0.125], ["I", "4b", 0, 0.25, 0.625], ["O", "16f", 0.1337, 0.0309, 0.7048]]}}, "notes_on_the_results": {"notes": ["Relaxed KIO₄: space group I4_1/a, 12 atoms in the primitive cell, 16.85 Å³ per atom, 3.78 g/cm³", "Neighbours: K has 8 O (4 at 2.77 and 4 at 2.83 Å) [KO₈ triangular dodecahedron]. I has 4 O at 1.75 Å [IO₄ tetrahedron]. O has 1 I at 1.75 Å and 2 K at 2.77 and 2.83 Å.", "Formation energy: −0.673 eV per atom, from bcc K (space group Im-3m), solid I₂ (space group Cmce) and O₂ molecules.", "Magnetism: no moments.", "r²SCAN had relaxed the crystal to 17.16 Å³ per atom.", "Band gap (r²SCAN0): 5.83 eV, indirect, from a point near k = (0.14, 0.19, 0.07) to Γ. At their nearest, the two edges' k-points lie 0.26 Å⁻¹ apart. The least direct gap is 5.84 eV, at Γ. On this structure r²SCAN's gap is 3.38 eV, and its least direct gap is 3.39 eV. Here k is in the reciprocal axes of the conventional cell."]}, "run_times": {"this_calculation": ["r²SCAN single point, 4 runs (12 atoms): from 4 s (16 k-points) to 28 s (4×4×4 k-mesh, spin-polarised) on 4 vCPUs (Intel Xeon), summing to 55 s.", "r²SCAN relaxation (12 atoms, 4×4×4 k-mesh, 6 steps): 40 s on 4 vCPUs (Intel Xeon).", "r²SCAN0 relaxation (12 atoms, 16 k-points, 5 steps): 69 s on 16 vCPUs (AMD EPYC).", "r²SCAN single point with band energies, 2 runs (12 atoms, 4×4×4 k-mesh): 8 s (bands at 13 k-points) and 13 s (bands at 63 k-points) on 4 vCPUs (Intel Xeon).", "r²SCAN0 single point with band energies (12 atoms, 32 k-points, bands at 1 k-point): 22 s on 16 vCPUs (AMD EPYC).", "Together these used 32 vCPU-minutes."]}}